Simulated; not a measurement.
{"material": "amorphous Fe₆₀Al₁₉B₁₄Si₇", "nominal_atomic_percent": {"Al": 19.0, "B": 14.0, "Fe": 60.0, "Si": 7.0}, "how_its_cells_were_made": "The learned potential PET-OMat-S 1.0 cooled 4 melts of about 100 atoms (starting temperature 2400 to 2700 K) at 65 to 73 K/ps, with its pressure corrected to DFT's, to 45% of their starting temperature, and then to 300 K in a few ps. VASP, in r²SCAN at one k-point, with collinear spin from a ferromagnetic start, then relaxed each glass's atoms and volume at 0 K. So fast a quench leaves more disorder than a real glass has, and the composition may really crystallise or unmix.", "cell": "Number 3 of 4. One cell's values scatter about the glass's.", "atoms_in_the_cell": {"Al": 18, "B": 14, "Fe": 59, "Si": 7}, "structure": {"method": "A learned potential's quench, relaxed in r²SCAN by VASP.", "cubic_cell_side_angstrom": 10.353, "positions_angstrom": {"Al": [[2.47, 1.33, 3.66], [0.94, 8.31, 0.88], [2.69, 10.2, 1.5], [9.03, 1.23, 6.14], [6.99, 4.23, 8.71], [8.77, 3.86, 5.34], [5.31, 5.77, 0.45], [2.51, 8.49, 3.44], [2.97, 4.56, 1.27], [0.0, 7.98, 3.76], [0.89, 4.3, 6.32], [1.98, 6.37, 7.1], [2.56, 6.4, 9.62], [3.87, 7.58, 5.46], [6.83, 6.05, 2.6], [5.21, 3.71, 6.63], [7.21, 9.44, 9.35], [4.8, 6.0, 7.69]], "B": [[3.1, 3.15, 9.92], [10.08, 2.49, 9.64], [9.27, 4.1, 9.7], [7.1, 2.59, 3.98], [6.65, 3.99, 1.26], [2.28, 2.16, 8.77], [1.56, 0.63, 5.96], [9.06, 9.84, 3.12], [4.73, 9.43, 6.62], [9.44, 5.39, 2.23], [7.56, 7.7, 5.72], [9.65, 9.29, 9.12], [0.67, 2.44, 2.93], [9.72, 1.36, 0.52]], "Fe": [[7.31, 0.57, 4.24], [0.92, 0.19, 9.7], [3.09, 4.2, 7.95], [1.59, 2.18, 0.81], [5.99, 6.69, 4.82], [1.05, 4.07, 9.21], [6.94, 6.69, 9.0], [3.4, 10.12, 5.27], [5.18, 3.38, 10.33], [8.57, 8.15, 7.63], [9.44, 5.65, 8.31], [6.82, 7.89, 0.92], [7.66, 8.29, 3.43], [2.91, 2.36, 6.18], [8.89, 1.73, 2.71], [0.09, 4.31, 3.66], [0.73, 2.01, 7.51], [10.03, 3.51, 1.32], [8.99, 0.85, 8.83], [3.95, 2.11, 1.69], [6.79, 1.73, 8.27], [3.53, 7.51, 1.3], [9.97, 6.93, 6.19], [2.64, 0.21, 7.71], [3.56, 4.98, 5.46], [6.35, 1.95, 2.15], [4.77, 2.36, 4.35], [5.9, 9.13, 4.94], [0.88, 8.12, 8.46], [6.02, 7.98, 7.22], [0.39, 0.4, 2.05], [7.46, 5.73, 6.65], [3.41, 8.28, 7.69], [2.85, 8.96, 9.77], [1.62, 6.23, 4.64], [2.45, 3.81, 3.69], [7.16, 10.05, 6.84], [3.45, 0.99, 9.96], [6.44, 4.45, 4.62], [7.91, 2.6, 0.19], [9.15, 7.31, 1.78], [0.03, 9.89, 7.19], [0.39, 0.04, 4.38], [6.98, 2.36, 5.99], [9.07, 9.65, 0.81], [5.06, 10.17, 8.52], [8.03, 5.32, 0.49], [0.6, 2.32, 5.03], [3.81, 6.09, 3.29], [1.22, 6.17, 2.3], [8.01, 3.96, 2.73], [4.41, 2.24, 8.34], [5.1, 4.08, 2.69], [4.99, 9.6, 0.87], [1.53, 8.64, 5.84], [8.9, 9.18, 5.28], [4.75, 0.14, 3.23], [8.66, 6.15, 4.27], [9.04, 3.18, 7.84]], "Si": [[5.23, 8.1, 2.9], [5.0, 7.97, 9.49], [0.07, 5.73, 0.27], [5.84, 1.2, 10.32], [8.9, 7.49, 9.87], [5.1, 1.06, 6.35], [7.08, 10.09, 1.98]]}}, "density": {"method": "The volume that VASP's r²SCAN gave after the learned potential's quench.", "known_error": "Against 31 measured amorphous metals it was 3% high on average, and its root-mean-square error in a change was 9%.", "g_per_cm3": 6.18}}